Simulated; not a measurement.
{"formula": "SiO2", "space_group": "C2/m", "property": "band gap under pressure", "method": {"name": "r²SCAN, from cells of slightly less and more volume with the shape and atoms relaxed, at 0 K", "program": "dft", "known_error": "In our tests of r²SCAN on nine mostly stiff crystals without moments, the gap's dE/d ln V was on average 1.0 eV from the measured one and its dE/dP 7 meV per GPa, though a soft crystal's error per GPa can be many times that."}, "notes": ["The remaining notes are on the crystal's structure and ground state.", "The gap in r²SCAN is typically 20 to 30% too narrow, by our tests."], "caution": "Some of these results are doubtful; see the notes after them.", "values": {"gap_slope_with_pressure_meV_per_GPa": null, "gap_slope_with_log_volume_eV": null, "least_direct_gap_slope_with_log_volume_eV": null, "hydrostatic_bulk_modulus_GPa": 39.4}, "measured": ["Measured on SiO2 (P42/mnm): bulk modulus 300 GPa (polycrystal, ultrasonic velocities and Archimedes density).", "Measured on SiO2 (amorphous, fused silica): bulk modulus 37 GPa (298 K, adiabatic)."], "structure": {"cell": {"a": 14.087, "b": 13.651, "c": 7.443, "beta": 102.4}, "sites": [["Si", "8j", 0.0998, 0.1134, 0.4487], ["Si", "8j", 0.1112, 0.2239, 0.0824], ["Si", "8j", 0.2288, 0.1124, 0.8429], ["O", "4g", 0, 0.2534, 0], ["O", "4h", 0, 0.1506, 0.5], ["O", "4i", 0.0883, 0, 0.3844], ["O", "4i", 0.2583, 0, 0.8904], ["O", "8j", 0.1236, 0.1793, 0.2859], ["O", "8j", 0.1448, 0.1437, 0.9493], ["O", "8j", 0.1763, 0.3211, 0.0906], ["O", "8j", 0.1886, 0.125, 0.6243]], "relaxed_in": "r²SCAN", "starting_structure": "a calculated one from the Materials Project"}, "ground_state": {"method": "r²SCAN", "program": "dft", "energy_above_hull_meV_per_atom": 17, "band_gap_eV": 6.53, "magnetic_order": "none"}, "notes_on_the_results": {"notes": ["With 2% less and more volume (steps of 0.02 in ln V), and the shape and atoms relaxed, the pressure changes by +0.71 and −0.86 GPa, which is a bulk modulus of 39.4 GPa. Each 1% of volume changes a by 0.28%, b by 0.27% and c by 0.43%, and the angles too.", "The r²SCAN gap changes by +52 meV when squeezed and by −64 meV when stretched. Those make no single slope. The squeezed side alone gives a dE/d ln V of −2.59 eV and the stretched side −3.20, and neither counts as a result.", "The least direct gap changes by +69 meV when squeezed and by −87 meV when stretched. Those make no single slope. The squeezed side alone gives a dE/d ln V of −3.44 eV and the stretched side −4.33, and neither counts as a result.", "Its elastic constants didn't settle whether the structure is mechanically stable, and these results are for it with its symmetry kept.", "The remaining notes are on the crystal's structure and ground state.", "The crystal lies 17 meV per atom above another structure of this formula, a measured one (COD 9005017) in space group P3_221."]}, "run_times": {"this_property": ["r²SCAN relaxation in a fixed cell, 9 runs (36 atoms, 75 k-points): from 24 s (4 steps) to 58 s (6 steps) on 16 vCPUs, summing to 5.6 min.", "r²SCAN single point with band energies, 3 runs (36 atoms, bands at 42 k-points): from 11 s to 20 s (both of those: 12 k-points) on 16 vCPUs, summing to 49 s.", "Together these used 1.7 vCPU-hours."]}}